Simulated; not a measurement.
{"material": "amorphous SiO₂/largely crystalline HfO₂ with an oxide layer of 75% Rb and 25% Ga", "family": "dipole layers between amorphous silica and largely crystalline hafnia", "design": {"dopant": "Ga", "codopant": "Rb", "share": 75}, "added_cations_1e14_per_cm2": {"Ga": 1.81, "Rb": 5.44}, "method": "Learned potentials made this structure. NEP89 quenched the two films, and PET-MAD relaxed them, and then, with every mass set to 25 u, melted the middle of the stack at 5000 K, held it at 3200 K for 4.5 ps, cooled it to 1400 K in 9 ps and then to 100 K, and relaxed it. r²SCAN at 500 eV (PAW, Γ point, dipole correction) then relaxed it for up to 12 steps, towards 0.12 eV/Å. Atoms tagged 0 stayed where the potentials put them, and those tagged 2 moved as one body. The undoped stacks' and crystalline oxides' values were calculated beforehand in the DFT code, with the same PAW files. A threshold shift is the vacuum step of a blank, which is the same stack with a layer of HfO₂, less this stack's.", "check_against_measurements": "This method missed its check: for six elements, differences between mean shifts were 0.32 V off, where 0.25 was allowed and predicting no change gives 0.44. That supports a large change's direction, and not its size. The other quantities are unchecked. No measured shift was compared for Ga. No measured shift was compared for Rb.", "limits": "There is no silicon channel, gate metal or fixed charge, and the layer was put at the interface by hand. The potentials have no explicit long-range electrostatics. PET-MAD's energies favour large dipoles more than r²SCAN's do, so it probably exaggerates differences between layers. The slab's free faces can set its gap. The melt's height is fixed by an assumed volume for each oxide, which the added thickness mostly repeats.", "note": "This is one small glass. Its step scatters from glass to glass by 0.6 to 1.2 V, depending on the layer, so only the mean of many is a prediction. A state's shares are as the DFT code divides it among the atoms, and another division would give other shares.", "zero_of_the_shifts": "The blank only adds HfO₂ to HfO₂, which should shift nothing, yet its vacuum step lies 0.26 ± 0.05 V from that of the stack with no layer, for an unknown cause. So the zero of these shifts is unsure by about that much, and those from the blank were mostly more negative than the measured ones.", "threshold_shift_of_all_cells_V": {"mean": -1.394, "standard_error": 0.114, "cells": 125, "mean_from_the_stack_with_no_layer": -1.127}, "r2SCAN": {"vacuum_step_hafnia_less_silica_eV": 0.58, "slab_gap_eV": 3.612, "highest_filled_state_shares": {"Si": 0.0, "O": 0.95, "Hf": 0.05, "Rb": 0.0, "Ga": 0.0}, "lowest_empty_state_shares": {"Si": 0.26, "O": 0.67, "Hf": 0.01, "Rb": 0.05, "Ga": 0.01}, "threshold_shift_V": -2.375, "largest_force_left_eV_per_angstrom": 0.089, "dopants": {"Ga": {"effective_coordination_number": 3.82, "oxygen_bond_angstrom": 1.855, "share_of_its_oxygens_on_Si": 0.0, "share_of_its_oxygens_on_Hf": 0.83}, "Rb": {"effective_coordination_number": 7.03, "oxygen_bond_angstrom": 2.962, "share_of_its_oxygens_on_Si": 0.55, "share_of_its_oxygens_on_Hf": 0.48}}, "Si_O_Si_bridges": 46, "oxygens_on_one_Si": 4, "O_O_bonds": 0}, "structure_from_the_learned_potentials": {"cell_angstrom": [10.5, 10.5, 29.0], "elements": "Si O O Si O O Si O O O O O O O O O O O Si Si O Si O O O O Si Si O O Si O O Si Si O Si O Si Si O O O O Si Si O O O O O O O Si Si O O O Si Si Si O O Si O O O Si O O O Si O O O O Hf O O O O Hf O O O O Hf O O O O O O Hf O Hf O O Hf O O O O Hf Hf Hf Hf Hf O Hf Hf Hf Hf O Hf Hf Hf O Hf O O O O Hf O Hf O O O O O O O O O O Hf O O Hf O Hf O O Rb O O Ga Rb O Rb Rb O Ga O O Rb Rb", "tags": "00100110100011011001000010011011101100100111100001101101110010010111010111121121111211222212122221221222112121112122112211122111221212221122211211111111111111", "positions_angstrom": [[9.808, 4.388, 5.997], [6.827, 3.411, 7.791], [9.672, 6.446, 12.044], [0.954, 9.727, 6.444], [6.502, 7.398, 5.448], [5.012, 6.885, 9.838], [3.047, 4.526, 9.194], [2.878, 5.903, 8.353], [8.624, 7.479, 9.782], [0.759, 0.532, 5.459], [5.803, 4.938, 6.0], [9.678, 7.114, 7.452], [5.696, 5.786, 12.314], [4.257, 1.376, 11.632], [9.866, 4.404, 7.612], [3.072, 8.38, 9.204], [9.643, 1.434, 11.926], [4.779, 7.23, 7.285], [6.358, 0.833, 6.432], [8.592, 0.354, 11.231], [8.28, 4.0, 5.603], [10.03, 7.358, 5.889], [0.396, 3.266, 5.504], [7.738, 0.859, 7.331], [6.205, 4.68, 10.06], [0.888, 8.255, 5.763], [6.811, 3.658, 6.194], [10.017, 7.01, 10.562], [2.304, 10.078, 11.12], [4.859, 0.7, 7.148], [0.091, 4.295, 9.047], [3.023, 7.643, 11.828], [5.996, 3.189, 12.571], [3.263, 0.778, 7.583], [5.832, 3.495, 9.038], [3.619, 4.852, 10.722], [3.914, 7.117, 8.628], [10.159, 9.804, 7.466], [5.831, 1.946, 11.524], [6.037, 6.415, 6.644], [4.265, 3.652, 8.61], [0.006, 3.888, 12.558], [5.978, 2.16, 9.917], [1.646, 3.792, 9.009], [5.101, 5.601, 10.828], [0.844, 1.93, 6.309], [7.196, 6.24, 7.802], [6.655, 10.052, 5.451], [10.175, 5.834, 5.322], [1.67, 2.129, 11.289], [0.083, 5.737, 9.739], [2.39, 1.992, 6.872], [0.691, 8.122, 10.523], [2.839, 1.056, 10.79], [7.415, 8.677, 5.846], [8.704, 9.41, 11.776], [9.945, 3.216, 10.073], [3.212, 1.035, 9.196], [9.21, 0.554, 7.978], [8.287, 7.394, 8.22], [0.085, 2.659, 11.465], [6.299, 2.237, 5.588], [8.869, 8.301, 5.201], [2.311, 8.457, 10.712], [10.222, 1.77, 7.509], [8.068, 4.785, 13.332], [7.043, 0.891, 11.738], [6.426, 4.646, 13.306], [7.6, 8.695, 7.488], [8.853, 0.477, 9.573], [2.43, 9.941, 7.112], [9.663, 5.219, 13.138], [6.317, 9.876, 15.774], [8.314, 7.868, 18.362], [6.242, 5.101, 20.088], [6.259, 8.87, 23.788], [6.557, 3.488, 18.161], [1.245, 0.666, 17.621], [2.761, 8.873, 23.79], [0.803, 3.166, 19.068], [9.536, 5.383, 19.992], [7.946, 0.93, 19.593], [8.436, 2.724, 18.819], [4.506, 6.467, 21.785], [10.462, 5.777, 14.44], [6.041, 2.202, 19.53], [4.504, 2.469, 23.361], [9.757, 6.431, 23.746], [1.007, 9.192, 21.976], [2.757, 3.618, 23.799], [7.85, 5.111, 17.917], [6.255, 1.176, 23.732], [3.404, 0.002, 15.469], [2.758, 10.307, 22.256], [1.0, 1.222, 21.776], [6.259, 10.308, 22.259], [4.503, 1.217, 21.776], [7.725, 0.003, 17.92], [9.759, 10.311, 22.262], [9.759, 8.875, 23.794], [0.836, 5.445, 17.574], [4.508, 9.19, 21.97], [8.008, 1.22, 21.78], [4.509, 7.723, 23.366], [1.2, 1.219, 19.56], [9.725, 4.214, 18.209], [1.005, 2.469, 23.366], [4.664, 5.841, 16.269], [6.252, 3.618, 23.789], [2.527, 4.11, 18.347], [7.835, 6.414, 19.566], [1.274, 6.425, 15.88], [8.01, 7.724, 23.367], [5.894, 7.598, 19.249], [6.256, 5.058, 22.265], [2.756, 5.059, 22.272], [4.551, 6.149, 19.548], [3.044, 6.124, 15.119], [1.008, 7.726, 23.371], [9.756, 1.179, 23.737], [5.7, 4.82, 14.717], [3.36, 6.426, 17.843], [2.403, 3.319, 16.475], [9.758, 5.061, 22.273], [8.011, 6.47, 21.784], [6.636, 8.806, 17.695], [9.88, 0.291, 20.043], [4.852, 10.201, 18.047], [8.008, 3.944, 21.979], [8.012, 9.192, 21.974], [2.875, 5.129, 20.125], [2.758, 6.43, 23.742], [6.296, 10.323, 20.231], [2.753, 1.176, 23.727], [1.007, 3.945, 21.984], [6.261, 6.428, 23.737], [5.041, 0.643, 16.345], [2.691, 10.434, 20.144], [4.503, 3.941, 21.974], [8.006, 2.472, 23.366], [9.755, 3.62, 23.798], [4.53, 0.857, 19.702], [3.192, 2.294, 19.105], [1.004, 6.472, 21.788], [4.796, 8.443, 13.77], [4.8, 4.561, 17.969], [6.046, 2.395, 16.6], [0.935, 2.194, 16.305], [8.414, 1.23, 15.18], [9.942, 3.19, 16.503], [0.353, 9.167, 13.282], [5.974, 9.554, 9.792], [5.796, 7.348, 16.444], [1.711, 10.14, 16.062], [1.175, 8.367, 16.052], [0.748, 0.867, 15.046], [2.941, 3.633, 13.625], [0.848, 7.847, 19.343]]}, "structure_after_r2SCAN": {"cell_angstrom": [10.5, 10.5, 29.0], "elements": "Si O O Si O O Si O O O O O O O O O O O Si Si O Si O O O O Si Si O O Si O O Si Si O Si O Si Si O O O O Si Si O O O O O O O Si Si O O O Si Si Si O O Si O O O Si O O O Si O O O O Hf O O O O Hf O O O O Hf O O O O O O Hf O Hf O O Hf O O O O Hf Hf Hf Hf Hf O Hf Hf Hf Hf O Hf Hf Hf O Hf O O O O Hf O Hf O O O O O O O O O O Hf O O Hf O Hf O O Rb O O Ga Rb O Rb Rb O Ga O O Rb Rb", "tags": "00100110100011011001000010011011101100100111100001101101110010010111010111121121111211222212122221221222112121112122112211122111221212221122211211111111111111", "positions_angstrom": [[9.808, 4.388, 5.997], [6.827, 3.411, 7.791], [9.68, 6.359, 12.014], [0.954, 9.727, 6.444], [6.502, 7.398, 5.448], [4.996, 6.832, 9.838], [3.039, 4.518, 9.187], [2.878, 5.903, 8.353], [8.594, 7.414, 9.782], [0.759, 0.532, 5.459], [5.803, 4.938, 6.0], [9.678, 7.114, 7.452], [5.711, 5.714, 12.294], [4.254, 1.282, 11.584], [9.866, 4.404, 7.612], [3.07, 8.386, 9.166], [9.63, 1.368, 11.884], [4.779, 7.23, 7.285], [6.358, 0.833, 6.432], [8.594, 0.29, 11.208], [8.28, 4.0, 5.603], [10.03, 7.358, 5.889], [0.396, 3.266, 5.504], [7.738, 0.859, 7.331], [6.203, 4.635, 10.053], [0.888, 8.255, 5.763], [6.811, 3.658, 6.194], [9.998, 6.95, 10.543], [2.288, 10.0, 11.093], [4.859, 0.7, 7.148], [0.094, 4.254, 9.04], [2.905, 7.476, 11.698], [5.995, 3.11, 12.446], [3.263, 0.778, 7.583], [5.824, 3.46, 9.03], [3.607, 4.797, 10.717], [3.914, 7.117, 8.628], [10.159, 9.804, 7.466], [5.822, 1.854, 11.447], [6.037, 6.415, 6.644], [4.265, 3.652, 8.61], [0.024, 3.806, 12.494], [5.957, 2.086, 9.845], [1.65, 3.771, 8.969], [5.084, 5.541, 10.824], [0.844, 1.93, 6.309], [7.196, 6.24, 7.802], [6.655, 10.052, 5.451], [10.175, 5.834, 5.322], [1.655, 2.048, 11.234], [0.087, 5.695, 9.718], [2.39, 1.992, 6.872], [0.627, 8.106, 10.427], [2.822, 0.973, 10.772], [7.415, 8.677, 5.846], [8.663, 9.331, 11.715], [9.95, 3.148, 10.026], [3.194, 1.005, 9.184], [9.21, 0.554, 7.978], [8.287, 7.394, 8.22], [0.079, 2.58, 11.424], [6.299, 2.237, 5.588], [8.869, 8.301, 5.201], [2.246, 8.402, 10.644], [10.222, 1.77, 7.509], [8.078, 4.681, 13.227], [7.037, 0.816, 11.676], [6.452, 4.52, 13.22], [7.6, 8.695, 7.488], [8.858, 0.431, 9.554], [2.43, 9.941, 7.112], [9.679, 5.113, 13.109], [6.062, 9.52, 15.535], [7.985, 7.503, 18.227], [5.911, 4.646, 19.827], [5.936, 8.381, 23.51], [6.241, 3.09, 17.962], [0.972, 0.324, 17.357], [2.438, 8.384, 23.512], [0.454, 2.721, 18.8], [9.203, 4.937, 19.718], [7.637, 0.532, 19.337], [8.114, 2.315, 18.536], [4.182, 5.978, 21.508], [10.449, 5.626, 14.415], [5.727, 1.764, 19.293], [4.181, 1.981, 23.084], [9.434, 5.942, 23.469], [0.684, 8.703, 21.699], [2.434, 3.129, 23.522], [7.519, 4.716, 17.654], [5.932, 0.688, 23.455], [3.195, -0.22, 15.13], [2.435, 9.818, 21.979], [0.676, 0.733, 21.499], [5.936, 9.819, 21.982], [4.18, 0.728, 21.499], [7.45, -0.369, 17.648], [9.436, 9.823, 21.985], [9.436, 8.386, 23.517], [0.528, 5.016, 17.389], [4.185, 8.701, 21.693], [7.685, 0.732, 21.503], [4.186, 7.235, 23.089], [0.874, 0.786, 19.314], [9.409, 3.811, 17.918], [0.682, 1.981, 23.089], [4.524, 5.472, 16.057], [5.929, 3.129, 23.512], [2.169, 3.666, 18.113], [7.511, 5.971, 19.327], [1.366, 6.126, 15.901], [7.687, 7.235, 23.09], [5.53, 7.157, 19.017], [5.932, 4.569, 21.988], [2.433, 4.57, 21.995], [4.233, 5.704, 19.316], [2.994, 5.763, 14.828], [0.685, 7.237, 23.094], [9.432, 0.69, 23.46], [5.72, 4.563, 14.625], [2.95, 5.997, 17.462], [2.111, 2.964, 16.214], [9.434, 4.572, 21.996], [7.688, 5.981, 21.507], [6.32, 8.467, 17.565], [9.562, -0.152, 19.758], [4.508, 9.815, 17.761], [7.685, 3.455, 21.702], [7.688, 8.704, 21.697], [2.547, 4.711, 19.841], [2.435, 5.942, 23.465], [5.988, 9.842, 19.908], [2.43, 0.687, 23.45], [0.684, 3.456, 21.707], [5.938, 5.939, 23.46], [4.812, 0.296, 16.098], [2.369, 9.98, 19.861], [4.18, 3.452, 21.697], [7.682, 1.983, 23.089], [9.432, 3.132, 23.521], [4.196, 0.429, 19.439], [2.868, 1.872, 18.871], [0.68, 5.984, 21.511], [4.542, 8.095, 13.728], [4.498, 4.209, 17.743], [5.738, 2.072, 16.35], [0.642, 1.848, 16.012], [8.192, 0.751, 15.005], [9.63, 2.803, 16.203], [0.214, 8.733, 13.289], [6.057, 9.353, 9.972], [5.538, 7.04, 16.274], [1.56, 9.858, 15.849], [1.175, 8.063, 15.947], [0.53, 0.497, 14.782], [2.934, 3.266, 13.584], [0.418, 7.467, 19.109]]}, "run_times": ["melt and quench of 2 cells with the learned potential PET-MAD, 64 runs (158 atoms): 2,617 to 5,335 s each on 4 vCPUs (AMD EPYC, Intel Xeon).", "r²SCAN relaxation, 125 runs (158 atoms): 124 to 1,173 s each on 16 vCPUs (AMD EPYC, Intel Xeon).", "HSE06 single point, 4 runs (158 atoms): 615 to 832 s each on 16 vCPUs (Intel Xeon)."]}